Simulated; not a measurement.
{"formula": "CsRb3Np2S6", "space_group": "C2/m", "property": "effective masses", "method": {"name": "r²SCAN+rVV10 without spin–orbit coupling or phonons, as the bare bands' conductivity masses, averaged over each edge's carriers at 300 K", "program": "The DFT code and BoltzTraP2 26.3.1", "known_error": "We have no test on magnets or on bands as narrow as its electrons', whose masses depend strongly on the functional, and whose real carriers often hop as small polarons."}, "notes": ["A carrier's mass is the harmonic mean over directions.", "The distance to the next band is the least at one k-point, among the states within 0.1 eV of the edge.", "The masses are averaged over magnetic domains.", "The moments are held in their order, which a real crystal may have lost at 300 K. Another order, even of nearly the same energy, can halve or double a heavy mass.", "Values are capped at 50 mₑ. A heavier mass is only rough, and the interpolation's noise can make it far too light.", "In reality an actinide's 5f bands are much changed by spin–orbit coupling and by correlation, which are left out, so the figures for any edge that is made of them are only a rough guide.", "The remaining notes are on the crystal's structure and ground state.", "A partly filled 5f shell has several states in r²SCAN, and a calculation can end in one that is up to 0.1 eV per atom above the lowest, with another gap and another ranking of the magnetic orders.", "The ground state's moments on neptunium are the spins alone, without the orbital moments that spin–orbit coupling brings. The real moments on neptunium, and their order, may be quite different, or they may vanish.", "r²SCAN puts the filled 5f levels of neptunium too high and the empty ones too low, so the real gap may be much wider than r²SCAN's.", "With spin–orbit coupling a gap in r²SCAN+rVV10 is usually too narrow, so it needn't be nearer the real one than the gap without.", "r²SCAN+rVV10 can choose the wrong magnetic order, or give one to a crystal that really has none."], "caution": "Some of these results are doubtful; see the notes after them.", "values": {"electron_mass_mₑ": 43, "electron_masses_by_direction_mₑ": {"at 12° from [101]": 23, "along b": "over 50", "at 26° from c": "over 50"}, "electron_density_of_states_mass_mₑ": 12, "effective_density_of_conduction_states_at_300_K_per_cm3": 1.1e+21, "distance_to_the_next_conduction_band_of_its_spin_eV": 0.09, "hole_mass_mₑ": 2.3, "hole_masses_by_direction_mₑ": {"along b": 1.6, "at 29° from the normal to the ab plane": 2.3, "at 6° from [10−1]": 3.9}, "hole_density_of_states_mass_mₑ": 2.2, "effective_density_of_valence_states_at_300_K_per_cm3": 8.2e+19, "distance_to_the_next_valence_band_of_its_spin_eV": 0.02}, "structure": {"cell": {"a": 19.477, "b": 4.197, "c": 9.259, "beta": 103.68}, "sites": [["Cs", "2a", 0, 0, 0], ["Rb", "2c", 0, 0, 0.5], ["Rb", "4i", 0.3471, 0, 0.1623], ["Np", "4i", 0.3265, 0, 0.6584], ["S", "4i", 0.1802, 0, 0.1523], ["S", "4i", 0.181, 0, 0.5507], ["S", "4i", 0.4603, 0, 0.7172]], "relaxed_in": "r²SCAN+rVV10", "starting_structure": "a calculated one from the Alexandria database"}, "ground_state": {"method": "r²SCAN+rVV10", "program": "dft", "energy_above_hull_meV_per_atom": 44, "magnetic_order": "antiferromagnetic"}, "notes_on_the_results": {"notes": ["Electrons: 23.2 mₑ at 12° from [101], 54 along b and 130 at 26° from c, with a harmonic mean of 43.5. Their density-of-states mass, with all bands and valleys, is 12.1 mₑ. At the edge's own wavevector, the next band of its spin lies 0.16 eV higher. Among the states within 0.1 eV of the edge, that vertical distance falls to about 0.09 eV.", "The gap of these bands, 1.03 eV, is well under HSE06's, 2.18, so their edges may be other states than the real ones, or have other shapes.", "The magnetic cell is twice as large as the crystal's primitive cell. That folds the bands, so the next band can be the same one, brought from another wavevector."]}, "run_times": {"this_property": ["r²SCAN+rVV10 single point with band energies, 5 runs (24 atoms, 60 k-points, spin-polarised): from 7.0 min (bands at 123 k-points) to 25 min (bands at 320 k-points) on 16 vCPUs, summing to 66 min.", "BoltzTraP2, band interpolation and Boltzmann transport (24 atoms, 24 bands, 431 irreducible k-points): 8 s on 4 vCPUs (AMD EPYC).", "Together these used 18 vCPU-hours."]}}